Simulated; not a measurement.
{"material": "amorphous La₄₈Si₄₀Y₁₂ oxynitride with 28% N", "family": "silicate, aluminate and oxynitride glasses", "design": {"Al": 0, "Mg": 0, "Sr": 0, "La": 48, "Y": 12, "Sc": 0, "Ta": 0, "Ti": 0, "nitrogen": 28}, "nominal_atomic_percent": {"La": 19.27, "Si": 16.06, "Y": 4.82, "O": 43.1, "N": 16.76}, "method": "A learned potential (a NEP fitted to r²SCAN) cooled 16 melts of about 401 atoms from 3708 K at 7 K/ps in LAMMPS. Anions were kept from pairing in the melts, and any percentage of N in the name is of the anions. The densities and neighbours are the potential's, at 300 K, over the 16 that stayed amorphous. The mean coordination counts the anions around a cation, which lie within 3.2 Å of La, 2.1 Å of Si and 3 Å of Y, or 0.1 Å more for nitrogen. The neighbours are counted in the same way. The rest are means over small cells, which the potential quenched faster. r²SCAN in the DFT code relaxed the atoms without spin, in a cell whose volume the potential had set, and HSE06 was run on the result. A gap lies between a cell's highest filled and lowest empty levels at Γ, so tail and defect states count. The formation energy is from the elements' crystals and O₂ and N₂ molecules, with no correction. The quench is many orders of magnitude faster than any real melt's, and the glass has no hydrogen or pores, so a deposited film may be denser or lighter. This composition may crystallise, unmix or lose nitrogen when it is really melted.", "check_against_measurements": {"summary": "This method's density was compared with 56 measurements on bulk silicate, aluminate and oxynitride glasses, of which 23 were new after the potential's last refit. It was 4% low on average and 11% low at worst, in the only glass with Ta, and a change between two glasses was off by 3.7% (root mean square). Only one glass had Ti, and every one with nitrogen also had Mg, Sr, Sc, Y or La. The number density is the same quantity over the known mean mass, so it has the same errors. No deposited film was compared, and nor was any gap, formation energy or coordination number.", "properties": {"density": {"bar": "met", "least_change_taken_as_resolved": "8%"}, "number density": {"bar": "met", "least_change_taken_as_resolved": "8%"}}}, "density_g_per_cm3": {"mean": 5.027, "standard_error": 0.011}, "atoms_per_nm3": {"mean": 67.578, "standard_error": 0.138}, "mean_coordination": {"mean": 5.763, "standard_error": 0.012}, "formation_energy_ev_per_atom": {"mean": -2.854, "standard_error": 0.005}, "r2scan_gap_ev": {"mean": 3.145, "standard_error": 0.089}, "hse06_gap_ev": {"mean": 4.027, "standard_error": 0.093}, "each_glass_density_g_per_cm3": [5.049, 4.991, 4.97, 5.075, 4.964, 4.996, 5.092, 4.975, 4.973, 5.038, 5.06, 5.057, 5.014, 5.089, 5.051, 5.043], "neighbours": {"La": {"O": {"number": 5.363, "distance_angstrom": 2.567}, "N": {"number": 1.732, "distance_angstrom": 2.69}}, "Si": {"O": {"number": 2.176, "distance_angstrom": 1.661}, "N": {"number": 1.824, "distance_angstrom": 1.718}}, "Y": {"O": {"number": 4.777, "distance_angstrom": 2.349}, "N": {"number": 1.537, "distance_angstrom": 2.465}}}, "small_cells": {"asked": 6, "relaxed": 6, "with_hse06": 6, "whose_relaxation_ended_early": 0, "with_crystalline_order": 0}, "run_times": ["a learned potential's quench at 7 K/ps in LAMMPS, 4 melts to a run, 4 runs (399 to 401 atoms): 3,695 to 4,232 s each on 4 vCPUs (AMD EPYC).", "a learned potential's quench of 6 small cells in LAMMPS (82 atoms): 268 s on 4 vCPUs (AMD EPYC).", "r²SCAN relaxation, 6 runs (80 to 82 atoms): 34 to 57 s each on 16 vCPUs (AMD EPYC).", "r²SCAN single point, 6 runs (80 to 82 atoms): 9 to 11 s each on 16 vCPUs (AMD EPYC, Intel Xeon).", "HSE06 single point, 6 runs (80 to 82 atoms): 17 to 28 s each on 16 vCPUs (AMD EPYC, Intel Xeon)."]}